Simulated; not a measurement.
{"formula": "Ti4AlSb", "space_group": "C2/m", "property": "relaxed structure and formation energy", "method": {"name": "r²SCAN", "program": "dft", "known_error": "On alloys and other crystals with few anions or none in our tests, it missed measured formation enthalpies by 0.05 eV per atom and volumes by 1.5% on average. Its competing phases and elements may have used any of our builds. Put on one zero, their energies agreed within 0.13 meV per atom in nine of ten, but about one magnetic run in fifty ended in another state."}, "notes": ["A learned potential took the relaxation's first steps, and DFT finished it. No distortion of lower symmetry was looked for, except any that an order of spins or orbitals brings, so the crystal may be unstable against one.", "The values with spin–orbit coupling rest on a further run, with no atom moved and the spins started along c. All the others leave it out.", "The hull is built from a list of measured and predicted phases of these elements, in the same method. Most of those were relaxed by a learned potential and then loosely by DFT, which in a few left the potential's cell as it was.", "In our tests the cohesive energies of 22 transition metals missed by 0.4 eV per atom on average, and a compound carries its elements' errors in proportion.", "The states at the Fermi level are averaged over about 0.1 eV.", "A label such as Ti1 counts that element's sites, in the structure's order.", "The formation energy is relative to ω-Ti (lower in r²SCAN than its usual form), fcc Al and rhombohedral Sb.", "Our list of phases has no other structure of this formula, so none was compared."], "caution": "Some of these results are doubtful; see the notes after them.", "structure": {"cell": {"a": 9.512, "b": 3.709, "c": 6.228, "beta": 108.77}, "sites": [["Ti", "4i", 0.3315, 0, 0.6752], ["Ti", "4i", 0.3334, 0, 0.1561], ["Al", "2a", 0, 0, 0], ["Sb", "2c", 0, 0, 0.5]], "relaxed_in": "r²SCAN", "before_relaxation": {"source": "a calculated one from the Alexandria database", "space_group": "C2/m", "cell": {"a": 9.535, "b": 3.722, "c": 6.23, "beta": 108.69}, "sites": [["Ti", "4i", 0.3309, 0, 0.6751], ["Ti", "4i", 0.3326, 0, 0.1558], ["Al", "2a", 0, 0, 0], ["Sb", "2c", 0, 0, 0.5]]}}, "values": {"formation_energy_eV_per_atom": -0.382, "energy_above_hull_meV_per_atom": 95, "cohesive_energy_eV_per_atom": 4.53, "band_gap_eV": 0.0, "states_at_fermi_level_per_eV_per_atom": 0.68, "unenhanced_sommerfeld_coefficient_mJ_per_K2_per_mol_of_atoms": 1.61, "density_g_per_cm3": 5.43, "volume_Å3_per_atom": 17.34, "magnetic_order": "ferromagnetic", "kind_of_order_is_decided_in_this_method": false, "net_moment_μB_per_formula_unit": 0.68, "formation_energy_with_spin_orbit_eV_per_atom": -0.381, "band_gap_with_spin_orbit_eV": 0.0, "states_at_fermi_level_with_spin_orbit_per_eV_per_atom": 0.68, "dimensions_of_bonding": 3, "is_polar": false, "nearest_neighbours_Å": {"Ti–Ti": 2.78, "Ti–Al": 2.81, "Ti–Sb": 2.89}, "neighbours": {"Ti1": "2 Al at 2.83 Å, 7 Ti at 2.84 to 3.24 Å and 3 Sb (2 at 2.89 and 1 at 2.99 Å)", "Ti2": "7 Ti at 2.78 to 3.24 Å, 3 Al (2 at 2.81 and 1 at 3.00 Å) and 2 Sb at 2.89 Å", "Al": "10 Ti (4 at 2.81, 4 at 2.83 and 2 at 3.00 Å) and 2 Sb at 3.11 Å [cuboctahedron]", "Sb": "10 Ti (8 at 2.89 and 2 at 2.99 Å) and 2 Al at 3.11 Å [cuboctahedron]"}, "shortest_distances_of_other_pairs_Å": {"Al–Al": 3.71, "Sb–Sb": 3.71}, "lowest_mixture_of_other_formulas": [{"formula": "Ti5AlSb2", "space_group": "I4/mcm", "share_of_atoms": 0.667, "formation_energy_eV_per_atom": -0.568, "structure_is_from": "OQMD"}, {"formula": "Ti3Al", "space_group": "P6_3/mmc", "share_of_atoms": 0.333, "formation_energy_eV_per_atom": -0.296, "structure_is_from": "the Materials Project"}], "energy_above_that_mixture_meV_per_atom": 95}, "notes_on_the_results": {"notes": ["The magnetic order is undecided, since the lowest states are too close to rank with confidence. DFT often gives a metal weak moments that the real one lacks, so this one's may not be real."]}, "run_times": {"relaxation_and_ground_state": ["The learned potential PET-MAD, first guess at the structure, which DFT may not use (6 atoms): 9 s on 4 vCPUs (Intel Xeon).", "r²SCAN single point, 8 runs (6 atoms): from 11 s (288 k-points, light settings) to 65 s (288 k-points, spin-polarised, light settings) on 4 vCPUs (Intel Xeon), summing to 4.0 min.", "r²SCAN single point, 3 runs (spin-polarised): from 5 s (12 atoms, 144 k-points, light settings) to 24 s (6 atoms, 972 k-points) on 16 vCPUs, summing to 35 s.", "r²SCAN relaxation, 3 runs (6 atoms): from 10 s (400 k-points, 5 steps) to 22 s (400 k-points, spin-polarised, 6 steps) on 16 vCPUs (Intel Xeon), summing to 45 s.", "r²SCAN single point with band energies (6 atoms, 972 k-points, bands at 546 k-points, spin-polarised): 30 s on 16 vCPUs (Intel Xeon).", "r²SCAN single point with density of states (6 atoms, 192 k-points, 1,536-point k-mesh for the density of states, spin-polarised): 6 s on 16 vCPUs (AMD EPYC).", "r²SCAN+SOC single point with density of states (6 atoms, 192 k-points, 1,536-point k-mesh for the density of states): 58 s on 16 vCPUs (Intel Xeon).", "Together these used 63 vCPU-minutes."]}}